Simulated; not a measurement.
{"formula": "LaScCu10", "space_group": "Pmmm", "property": "relaxed structure and formation energy", "method": {"name": "r²SCAN", "program": "dft", "known_error": "On alloys and other crystals with few anions or none in our tests, it missed measured formation enthalpies by 0.05 eV per atom and volumes by 1.5% on average. Its competing phases and elements may have used any of our builds. Put on one zero, their energies agreed within 0.13 meV per atom in nine of ten, but about one magnetic run in fifty ended in another state."}, "notes": ["A learned potential took the relaxation's first steps, and DFT finished it. No distortion of lower symmetry was looked for, except any that an order of spins or orbitals brings, so the crystal may be unstable against one.", "The hull is built from a list of measured and predicted phases of these elements, in the same method. Most of those were relaxed by a learned potential and then loosely by DFT, which in a few left the potential's cell as it was.", "In our tests the cohesive energies of 22 transition metals missed by 0.4 eV per atom on average, and a compound carries its elements' errors in proportion.", "The states at the Fermi level are averaged over about 0.1 eV.", "A label such as Cu1 counts that element's sites, in the structure's order.", "The formation energy is relative to double hcp La, hcp Sc (ferromagnetic in r²SCAN, unlike the real metal; the moments lower that metal by about 40 meV per Sc atom) and fcc Cu.", "Our list of phases has no other structure of this formula, so none was compared."], "structure": {"cell": {"a": 4.062, "b": 4.975, "c": 8.66}, "sites": [["La", "1a", 0, 0, 0], ["Sc", "1g", 0, 0.5, 0.5], ["Cu", "1d", 0.5, 0, 0.5], ["Cu", "1f", 0.5, 0.5, 0], ["Cu", "2q", 0, 0, 0.3444], ["Cu", "2r", 0, 0.5, 0.1825], ["Cu", "4v", 0.5, 0.2551, 0.2604]], "relaxed_in": "r²SCAN", "before_relaxation": {"source": "a calculated one from the Alexandria database", "space_group": "Pmmm", "cell": {"a": 4.123, "b": 5.028, "c": 8.704}, "sites": [["La", "1a", 0, 0, 0], ["Sc", "1g", 0, 0.5, 0.5], ["Cu", "1d", 0.5, 0, 0.5], ["Cu", "1f", 0.5, 0.5, 0], ["Cu", "2q", 0, 0, 0.3439], ["Cu", "2r", 0, 0.5, 0.182], ["Cu", "4v", 0.5, 0.255, 0.2594]]}}, "values": {"formation_energy_eV_per_atom": -0.137, "energy_above_hull_meV_per_atom": 18, "cohesive_energy_eV_per_atom": 4.05, "band_gap_eV": 0.0, "states_at_fermi_level_per_eV_per_atom": 0.54, "unenhanced_sommerfeld_coefficient_mJ_per_K2_per_mol_of_atoms": 1.27, "density_g_per_cm3": 7.77, "volume_Å3_per_atom": 14.58, "magnetic_order": "none", "dimensions_of_bonding": 3, "is_polar": false, "nearest_neighbours_Å": {"Cu–Cu": 2.43, "Sc–Cu": 2.75, "La–Cu": 2.95}, "neighbours": {"La": "18 Cu at 2.95 to 3.29 Å", "Sc": "18 Cu at 2.75 to 3.21 Å", "Cu1": "8 Cu (4 at 2.43 and 4 at 2.44 Å) and 4 Sc at 3.21 Å [distorted icosahedron]", "Cu2": "8 Cu (4 at 2.56 and 4 at 2.57 Å) and 4 La at 3.21 Å [distorted icosahedron]", "Cu3": "9 Cu at 2.44 to 2.86 Å, 2 Sc at 2.83 Å and 1 La at 2.98 Å", "Cu4": "9 Cu at 2.46 to 3.16 Å, 1 Sc at 2.75 Å and 2 La at 2.95 Å", "Cu5": "8 Cu at 2.43 to 2.56 Å, 2 Sc at 3.15 Å and 2 La at 3.29 Å [icosahedron]"}, "lowest_mixture_of_other_formulas": [{"formula": "LaCu5", "space_group": "P6/mmm", "share_of_atoms": 0.406, "formation_energy_eV_per_atom": -0.137, "structure_is_from": "the Materials Project"}, {"formula": "Sc2Cu7", "space_group": "C2/m", "share_of_atoms": 0.375, "formation_energy_eV_per_atom": -0.219, "structure_is_from": "our own calculations"}, {"formula": "LaCu13", "space_group": "Fm-3c", "share_of_atoms": 0.219, "formation_energy_eV_per_atom": -0.077, "structure_is_from": "the Materials Project"}], "energy_above_that_mixture_meV_per_atom": 18}, "notes_on_the_results": {"notes": ["The relaxed crystal is itself among the listed phases, one from Alexandria.", "No lower state came from starting with parallel spins."]}, "run_times": {"relaxation_and_ground_state": ["The learned potential PET-MAD, first guess at the structure, which DFT may not use (12 atoms): 12 s on 4 vCPUs (AMD EPYC).", "r²SCAN single point, 5 runs (12 atoms): from 21 s (180 k-points, light settings) to 62 s (504 k-points) on 4 vCPUs (Intel Xeon), summing to 2.9 min.", "r²SCAN relaxation, 2 runs (12 atoms): 18 s (504 k-points, 4 steps) and 21 s (240 k-points, 5 steps) on 16 vCPUs (Intel Xeon).", "r²SCAN single point with band energies (12 atoms, 252 k-points, bands at 236 k-points): 21 s on 16 vCPUs (Intel Xeon).", "Together these used 28 vCPU-minutes."]}}